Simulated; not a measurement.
{"formula": "Sc6NiRu5", "space_group": "Immm", "property": "electric field gradients and quadrupole couplings", "method": {"name": "r²SCAN", "program": "dft", "known_error": "In our tests on 74 crystals, 83 quadrupole couplings of various elements lay typically 10% from the measured ones, and within 25% four times in five, though small ones can be far off."}, "notes": ["The gradients are for atoms at rest. Vzz is the tensor's principal value of largest size. A coupling is the size of eQVzz/h, for the isotope's tabulated quadrupole moment Q (Stone, IAEA, INDC(NDS)-0833, 2021). A site's number counts its element's sites in the structure's order."], "caution": "Some of these results are doubtful; see the notes after them.", "structure": {"cell": {"a": 4.505, "b": 6.379, "c": 13.494}, "sites": [["Sc", "4g", 0, 0.253, 0], ["Sc", "8l", 0, 0.2482, 0.3323], ["Ni", "2b", 0, 0.5, 0.5], ["Ru", "2c", 0.5, 0.5, 0], ["Ru", "4i", 0, 0, 0.164], ["Ru", "4j", 0.5, 0, 0.3334]], "relaxed_in": "r²SCAN", "starting_structure": "a calculated one from the Alexandria database"}, "values": {"sites": {"Sc1": {"Vzz_1e21_V_per_m2": 0.55, "asymmetry": 0.59, "Vzz_axis": "along a", "isotope": "45Sc", "quadrupole_coupling_size_MHz": 2.95, "highest_NQR_line_MHz": 0.609}, "Sc2": {"Vzz_1e21_V_per_m2": 0.59, "asymmetry": 0.02, "Vzz_axis": "along its bonds to Ni and Ru", "isotope": "45Sc", "quadrupole_coupling_size_MHz": 3.14, "highest_NQR_line_MHz": 0.673}, "Ni": {"Vzz_1e21_V_per_m2": null}, "Ru1": {"Vzz_1e21_V_per_m2": 4.98, "asymmetry": 0.04, "isotope": "101Ru", "quadrupole_coupling_size_MHz": 55.4, "highest_NQR_line_MHz": 16.6}, "Ru2": {"Vzz_1e21_V_per_m2": -2.47, "asymmetry": 0.34, "isotope": "101Ru", "quadrupole_coupling_size_MHz": 27.4, "highest_NQR_line_MHz": 8.05}, "Ru3": {"Vzz_1e21_V_per_m2": null}}}, "ground_state": {"method": "r²SCAN", "program": "dft", "energy_above_hull_meV_per_atom": 0, "magnetic_order": "none"}, "notes_on_the_results": {"notes": ["In 10²¹ V/m², Vzz comes out as +0.32 (asymmetry 0.08) at Ni and −0.16 (asymmetry 0.27) at Ru3. That isn't given as a value, since it changes much with the k-points.", "At Sc1, a coarser mesh of k-points changes the gradient by 11%.", "At Sc2, a coarser mesh of k-points changes the gradient by 9%.", "At Ru1 and Ru2, a coarser mesh of k-points may change the gradient by up to a quarter, or by 0.04 × 10²¹ V/m² where it is small."]}, "run_times": {"this_property": ["r²SCAN single point with electric field gradients, 2 runs (12 atoms): 12 s (480 k-points) and 19 s (960 k-points) on 16 vCPUs (AMD EPYC)."]}}